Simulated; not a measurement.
{"formula": "Sc4MgCuGa2", "space_group": "R-3m", "property": "optical response and colour of a metal", "method": {"name": "r²SCAN", "program": "dft", "known_error": "In our tests on 21 metals, its reflectance near 633 nm missed the measured one by 4 percentage points in the median, but by 19 to 28 in copper, TiN and AuAl₂, and in an earlier test by 38 in VN."}, "notes": ["The spectrum is that of independent particles, without local fields or spin–orbit coupling. The free electrons' damping isn't calculated, but taken as 0.1 eV. The transitions between bands are smeared by 0.1 eV, and their lifetimes, which would smooth peaks and dips, are left out.", "A reflectance is a flat surface's at normal incidence, and the colour is that of its mirror reflection in daylight. They and ε are means over polarisations. The film is free-standing and has that mean ε, and the sunlight is AM1.5G. The sphere is far smaller than the wavelength, and a value for a range is a mean over photon energy.", "The lowest plasmon is taken as the first energy at which ε₁ rises through zero with an ε₂ under 2, or under 5 if that zero is sharp. The strongest peak of energy loss can lie far higher. Over 8 eV ε₁ often grazes zero, so the plasmon can be many eV wide, and another zero could have counted. Its energy hasn't been tested against measurement."], "values": {"unscreened_plasma_energy_of_free_electrons_eV": 2.69, "least_unscreened_plasma_energy_over_polarisations_eV": 2.62, "polarisation_of_plasmon_and_onset": "none, as they are those of the mean ε", "lowest_plasmon_eV": 13.53, "interband_onset_eV": null, "reflectance_percent": {"450 nm": 52, "550 nm": 52, "633 nm": 54, "650 nm": 54}, "permittivity_at_633_nm": {"ε1": 1.3, "ε2": 22}, "interband_ε2": {"0.5 eV": 34, "0.75 eV": 30, "1 eV": 21, "1.25 eV": 23, "1.5 eV": 25, "2 eV": 21, "3 eV": 11, "5 eV": 9.1}, "colour_CIELAB": {"L*": 77, "a*": 1, "b*": 1, "C*": 1}, "sunlight_absorbed_by_an_opaque_piece_percent": 47, "daylight_through_a_10_nm_film_percent": 24, "width_of_hyperbolic_range_eV": 0.0, "absorption_of_a_small_sphere_in_water_um2_per_um3": {"400 to 700 nm": 16, "700 to 1350 nm": 4.6}, "mean_interband_ε2_from_800_to_2500_nm": 26}, "structure": {"cell": {"a": 4.756, "c": 23.272}, "sites": [["Sc", "6c", 0, 0, 0.1322], ["Sc", "6c", 0, 0, 0.3839], ["Mg", "3a", 0, 0, 0], ["Cu", "3b", 0, 0, 0.5], ["Ga", "6c", 0, 0, 0.2571]], "relaxed_in": "r²SCAN", "starting_structure": "a calculated one from the Alexandria database"}, "ground_state": {"method": "r²SCAN", "program": "dft", "energy_above_hull_meV_per_atom": 23, "magnetic_order": "none"}, "notes_on_the_results": {"notes": ["The free electrons' plasma energy is 2.69 eV (2.6 across c and 2.8 along c). The mean ε₁ first rises through zero at 0.44 eV, but with an ε₂ of 39 that is too damped to count as a plasmon. The lowest zero that is sharp, or has little loss, is the plasmon at 13.53 eV.", "Up to 8 eV, the mean ε₂ of the transitions between bands has local peaks of 28 at 1.6 eV and 9.9 at 5.7 eV. It is already over 1 at 0.3 eV, the lowest energy that is looked at, so no onset is given. A clear window, in which it stays under 1 just above the plasmon, is looked for only where the plasmon lies under 5 eV.", "The absorption of a small sphere of it in water has no strong, clear peak between 0.5 and 5 eV, but rises to 55 μm² per μm³ by 5 eV. The sphere's plasmon needs ε₁ near −3.5 and a small ε₂.", "From 3.25 eV to 3.83 eV, ε₁ is negative for one polarisation and positive for another, and that is the widest of several such stretches. But to count as hyperbolic it has to be larger in size than ε₂ in both, and no such range is 0.05 eV wide. Within that stretch it comes nearest at 3.48 eV, where ε is 1.3 + 10i across c and −1.3 + 9.0i along c."]}, "run_times": {"this_property": ["r²SCAN single point with independent-particle optics (8 atoms, 500 k-points, 115 bands, k·p interpolation between the k-points): 66 s on 4 vCPUs (AMD EPYC)."]}}